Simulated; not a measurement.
{"formula": "Ca2RhIrZn", "space_group": "Imm2", "property": "magnetic ground state among collinear orders", "method": {"name": "r²SCAN", "program": "dft", "known_error": "On metals with no moment on V to Ni or in an f shell in our tests, it told rightly whether a magnet has a net moment or is an antiferromagnet in 4 of 7, gave moments to 7 of 18 that have no magnetic order, and made weak magnets' moments several times too large. Its competing phases and elements may have used any of our builds. Put on one zero, their energies agreed within 0.13 meV per atom in nine of ten, but about one magnetic run in fifty ended in another state."}, "notes": ["The moments are spins alone, and a site's is that within a sphere whose radius is about 0.4 of its atom's shortest bond.", "The values with spin–orbit coupling rest on a further run, with no atom moved and the spins started along c. All the others leave it out.", "The magnetic orders were compared without spin–orbit coupling, which is strong on Rh, and can change which is lowest."], "caution": "Some of these results are doubtful; see the notes after them.", "structure": {"cell": {"a": 4.246, "b": 8.829, "c": 5.417}, "sites": [["Ca", "4d", 0, 0.3014, 0], ["Rh", "2a", 0, 0, 0.2654], ["Ir", "2a", 0, 0, 0.7375], ["Zn", "2b", 0, 0.5, 0.4977]], "relaxed_in": "r²SCAN", "starting_structure": "a calculated one from the Open Quantum Materials Database"}, "values": {"magnetic_order": "ferromagnetic", "kind_of_order_is_decided_in_this_method": false, "net_moment_μB_per_formula_unit": 0.56, "magnetisation_T": 0.064, "site_moments_μB": {"Rh": 0.34, "Ir": 0.28}, "spin_polarisation_at_fermi_level_percent": -24, "with_spin_orbit": {"sizes_of_spin_moments_μB": {"Rh": 0.11, "Ir": 0.09}, "net_spin_moment_μB_per_formula_unit": 0.19}, "without_it_on_the_same_k_points": {"sizes_of_spin_moments_μB": {"Rh": 0.31, "Ir": 0.25}, "net_spin_moment_μB_per_formula_unit": 0.5}, "list_of_orders": [{"order": "parallel spins", "energy_meV_per_magnetic_atom": 0}, {"order": "spins opposed in none of the Rh–Rh pairs at 4.25 Å and all of the Ir–Rh pairs at 4.90 Å", "energy_meV_per_magnetic_atom": 3.3}, {"order": "spins opposed in all of the Rh–Rh pairs at 4.25 Å and half of the Ir–Rh pairs at 4.90 Å", "energy_meV_per_magnetic_atom": 3.9}]}, "ground_state": {"method": "r²SCAN", "program": "dft", "energy_above_hull_meV_per_atom": 24}, "notes_on_the_results": {"notes": ["By their coarse meshes of k-points, the list's energies can be several meV off.", "The polarisation is averaged over about 0.1 eV, and is negative since it favours the minority spin.", "The magnetic order is undecided, since the lowest states are too close to rank with confidence. One of them has opposed spins and no net moment, and the values are for another. DFT often gives a metal weak moments that the real one lacks, so this one's may not be real.", "This is the lowest state found from 11 collinear starts. The list's distances and energies, per Rh or Ir atom, are from rougher runs with fewer k-points, on the structure relaxed from parallel spins. With the full k-points, and relaxed only where that promised a gain, the best other state lies 2.5 meV per Rh or Ir atom higher. The list leaves out the state without moments, which lies at +14.0.", "Spin–orbit coupling takes the ground state's density of states at the Fermi level from 0.47 to 0.60 per eV per atom."]}}